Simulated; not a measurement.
{"material": "amorphous B₄₄Si₃₄Na₂₂ oxide", "nominal_atomic_percent": {"B": 17.96, "Na": 8.98, "O": 59.18, "Si": 13.88}, "how_its_cells_were_made": "The learned potential PET-MAD-S 1.6 cooled 6 melts of about 100 atoms (starting temperature 3900 to 4400 K) at 110 to 120 K/ps, with its pressure corrected to DFT's, to 45% of their starting temperature, and then to 300 K in a few ps. VASP, in r²SCAN+rVV10 without spin, then relaxed each glass's atoms and volume at 0 K. Springs kept the hot anions from pairing. So fast a quench leaves more disorder than a real glass has, and the composition may really crystallise or unmix.", "caution": "Some of these results are doubtful; see the notes after them.", "cell": "Number 1 of 6. One cell's values scatter about the glass's.", "atoms_in_the_cell": {"B": 19, "Na": 9, "O": 61, "Si": 14}, "structure": {"method": "A learned potential's quench, last relaxed in r²SCAN+rVV10 by our DFT code.", "cubic_cell_side_angstrom": 11.19, "positions_angstrom": {"B": [[5.51, 1.69, 8.63], [4.07, 5.81, 1.11], [2.83, 8.57, 5.28], [1.47, 5.02, 8.04], [9.99, 0.03, 0.82], [6.55, 6.22, 6.82], [10.56, 5.28, 9.23], [10.14, 4.19, 1.43], [7.72, 7.94, 5.35], [3.71, 8.03, 2.07], [1.16, 7.0, 6.46], [7.76, 2.41, 8.23], [1.95, 8.44, 8.51], [9.07, 9.07, 0.21], [7.84, 2.01, 5.69], [3.63, 2.72, 7.39], [2.05, 1.5, 5.97], [6.68, 3.52, 0.87], [5.4, 1.19, 0.8]], "Na": [[7.53, 0.66, 10.34], [9.4, 11.0, 6.78], [2.37, 6.43, 10.42], [8.03, 6.04, 2.83], [4.06, 10.66, 9.97], [4.76, 5.08, 8.97], [3.09, 2.99, 10.66], [3.73, 5.95, 5.76], [9.38, 5.22, 6.38]], "O": [[8.69, 2.99, 4.99], [9.37, 7.8, 11.08], [9.17, 3.73, 2.45], [5.86, 0.49, 8.99], [8.95, 7.61, 4.57], [11.16, 8.18, 3.44], [4.14, 8.3, 5.09], [4.11, 5.01, 0.07], [11.14, 0.62, 1.18], [1.4, 6.07, 3.13], [0.93, 0.67, 6.01], [7.87, 9.37, 5.73], [0.06, 4.78, 8.19], [9.83, 5.66, 1.27], [7.96, 10.23, 3.15], [2.36, 2.28, 7.03], [4.33, 2.74, 2.98], [4.35, 3.62, 6.64], [2.87, 1.48, 4.86], [6.61, 7.77, 4.37], [4.86, 8.54, 2.59], [2.14, 3.79, 3.91], [2.38, 4.59, 8.89], [3.73, 7.18, 0.99], [6.45, 2.37, 5.62], [1.12, 8.04, 7.64], [8.54, 2.48, 9.4], [5.44, 4.58, 4.54], [2.71, 8.79, 9.43], [10.67, 1.84, 3.56], [0.34, 4.03, 1.87], [2.03, 7.5, 5.44], [8.02, 0.68, 5.16], [6.13, 0.09, 1.36], [9.96, 3.47, 0.18], [2.35, 9.85, 5.35], [8.75, 0.54, 1.17], [5.35, 6.48, 7.27], [11.0, 6.95, 5.96], [7.82, 9.39, 0.67], [6.92, 4.81, 6.63], [10.05, 10.05, 0.09], [1.95, 1.68, 2.4], [6.42, 4.12, 2.08], [10.82, 9.58, 5.53], [10.81, 4.36, 4.35], [4.23, 5.44, 2.46], [7.42, 4.24, 11.14], [6.42, 2.74, 8.37], [4.19, 1.12, 0.36], [0.61, 7.46, 1.0], [9.21, 5.01, 9.36], [4.16, 2.1, 8.5], [1.75, 5.79, 6.93], [6.29, 2.27, 0.55], [5.77, 10.29, 4.45], [7.61, 7.04, 6.47], [8.35, 1.97, 7.11], [0.75, 10.83, 3.51], [11.19, 6.11, 10.14], [2.5, 8.39, 2.61]], "Si": [[7.57, 10.68, 1.67], [1.12, 7.54, 2.55], [9.77, 3.17, 3.84], [0.86, 4.58, 3.3], [0.51, 0.99, 2.65], [5.09, 4.18, 3.01], [7.38, 10.5, 4.67], [5.36, 8.75, 4.13], [2.86, 2.39, 3.53], [8.77, 3.79, 10.36], [0.91, 10.51, 5.07], [10.52, 6.74, 0.3], [10.45, 8.06, 4.91], [5.84, 3.8, 5.94]]}}, "density": {"method": "The volume that VASP's r²SCAN+rVV10 gave after the learned potential's quench.", "known_error": "It was 4% from the measured density (root mean square) in 45 oxide glasses and dense films.", "g_per_cm3": 2.11}, "thermal_conductivity": {"method": "Calculated by the harmonic theory of Allen and Feldman, in r²SCAN+rVV10 without spin, by our plane-wave PAW DFT code. That relaxed the cell's atoms again at its volume, to 0.003 eV/Å, and found its force constants by perturbation theory, at 500 eV and Γ. They were interpolated to 4×4×4 wavevectors, with the long-ranged forces of the Born charges. A mode's diffusivity sums its couplings to the others by the heat flux, and we gave that sum's delta function a Gaussian's standard deviation of 1.6 meV, which is four spacings of the lower half of the modes. The modes have Bose–Einstein statistics, and the structure is frozen at every temperature. Anharmonicity, the long free paths of sound waves, any electrons' heat and a film's interfaces are left out.", "known_error": "It usually reads low, and it failed its check on films. For about 55 bulk oxide glasses at room temperature, it gave a median 0.8 of the measured value, and 0.65 to 1.1 for eight in ten. About a quarter of those were measured as diffusivities, which we multiplied by our own heat capacities. For 19 oxide and nitride films the median was 0.8 too, but that range was 0.5 to 1.6, and it predicted the changes between one laboratory's films no better than assuming none. In–Zn and In–Ga–Zn oxides read 0.45 to 0.75, and no oxide of Hf or Zr could be checked. Other temperatures are nearly unchecked, and the cold values can be much lower still, as Si₃N₄'s was at 100 K.", "at_300_k_w_per_m_k": 0.611, "along_x_y_and_z_at_300_k_w_per_m_k": [0.65, 0.643, 0.539], "by_temperature_w_per_m_k": {"100 K": 0.322, "150 K": 0.427, "200 K": 0.503, "250 K": 0.563, "300 K": 0.611, "400 K": 0.681, "500 K": 0.729, "600 K": 0.762}}, "dielectric_response": {"method": "Perturbation theory in r²SCAN+rVV10 by our DFT code, on a shifted 2×2×2 mesh, with the ions' part from the harmonic modes at Γ. One soft mode can dominate that part in a cell.", "known_error": "These weren't themselves checked against measurements. In 356 oxide cells both constants were a median 2% above those of a method in VASP, whose static constant erred by about 25% against measured oxides. That one was 1.6 to 1.8 times too high for five of nine films with much La or Zr, and only 0.4 to 0.6 of the four highest measured constants, those of Nb₂O₅, SrTa₂O₆, LaLuO₃ and a bismuth borate.", "electronic_dielectric_constant": 2.14, "static_dielectric_constant": 4.63, "mean_born_charges_e": {"B": 2.15, "Na": 1.09, "O": -1.54, "Si": 3.09}}, "notes_on_the_results": {"caution": ["In this cell, as last relaxed in r²SCAN+rVV10 by our DFT code, boron has only two neighbours within 2 Å at 1 of 19 sites. The learned potential's fast quench often leaves such atoms, which a real glass needn't have. In r²SCAN+rVV10, cells with them typically have a harmonic mode at 1,800 to 2,100 cm⁻¹, which cells without them lack."]}, "run_times": ["r²SCAN+rVV10 relaxation, perturbation theory with a field and Allen–Feldman sums in our DFT code (103 atoms): 441 s on 16 vCPUs (AMD EPYC)."]}